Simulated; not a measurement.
{"formula": "InGa3N4", "space_group": "P3m1", "property": "point defect", "of": {"defect": "interstitial Ga"}, "method": {"name": "HSE06 supercell at one k-point, with the atoms held where r²SCAN left them after a search in PBEsol, and corrected for its size", "program": "VASP 6.6.1, with our DFT code for the band gap and the permittivities, and pydefect 0.10.1 for the correction"}, "notes": ["Charges from +3 to +1 were calculated, in a supercell of 72 atoms whose images lie 9.8 Å apart. There, at one mean-value k-point, away from Γ, VASP relaxed eight defect structures with PBEsol, and then, with r²SCAN, the best at each charge that the defect held. A relaxation stops, often at its first step in the second functional, once it is predicted to gain under 4 meV more in the first or 8 meV in the second, and that gain is counted. One that runs out of steps may have up to 50 meV left. The size correction (after Kumagai and Oba) uses a static permittivity of 10.8 to 11.2 by axis.", "Only its likeliest places were calculated, so a lower one may have been missed. Only the nearest neighbours are listed, so longer bonds may be left out."], "caution": "Some of these results are doubtful; see the notes after them.", "values": {"host_band_gap_eV": 1.86, "stable_charges": null, "transition_levels": [{"charges": "+3/+1", "above_valence_band_eV": 1.68, "below_conduction_band_eV": 0.18}, {"charges": "+1/0", "above_valence_band_eV": null, "below_conduction_band_eV": null}]}, "structure": {"cell": {"a": 3.267, "c": 10.718}, "sites": [["In", "1a", 0, 0, 0], ["Ga", "1a", 0, 0, 0.4997], ["Ga", "1b", "1/3", "2/3", 0.2605], ["Ga", "1b", "1/3", "2/3", 0.7387], ["N", "1a", 0, 0, 0.2031], ["N", "1a", 0, 0, 0.6814], ["N", "1b", "1/3", "2/3", 0.4422], ["N", "1b", "1/3", "2/3", 0.9181]], "relaxed_in": "r²SCAN", "starting_structure": "a calculated one from the Alexandria database"}, "ground_state": {"method": "r²SCAN", "program": "our DFT code", "energy_above_hull_meV_per_atom": 64, "magnetic_order": "none"}, "notes_on_the_results": {"notes": ["VASP then ran HSE06 on three of the defect's structures and on the perfect cell, with the atoms held. Those are the states that were stable in r²SCAN or might become so, and the hybrid hasn't tested any other charge. The valence-band top is the perfect cell's highest level, moved by r²SCAN's step from its k-point to the true top, and the gap of 1.9 eV is HSE06's by our DFT code.", "The study in r²SCAN has these doubts. No charge more negative than +1 was calculated. The defect may rearrange again to take more carriers, so which of those are stable isn't known. The hybrid ran only on its structures, so a level beside a charge of 0 isn't settled here either.", "As the Fermi level rises through the gap, the defect's charge seems to go from +3 to +1, then 0. (+3/+1) lies 1.68 eV above the valence-band top and 0.18 eV below the conduction-band bottom. It takes more than one electron at once, but there the charge +2 lies 0.04 eV higher, so near that a negative U isn't shown. (+1/0) is shallow: no supercell had that charge, and a hydrogen-like model with a calculated band mass of 0.15 free-electron masses binds it by roughly 0.017 eV. No negative state was found to be stable in the gap.", "Counting from the valence-band top, the study from r²SCAN's energies, in the same gap, has (+3/+1) at 1.62 eV; (+1/0) shallow, about 0.017 eV from the conduction-band bottom by a hydrogen-like model. Not all of that study's levels are settled.", "At a charge of +3, it has 3 N at 1.95 Å. At a charge of +1, it has 3 N at 2.04 Å.", "No run was made at a charge of 0, so a deeper state there isn't ruled out. No run was made at a negative charge, since the search stops where PBEsol shows no level of the defect's own for more electrons, so such a state isn't ruled out.", "The remaining notes are on the crystal's structure and ground state.", "At its size, the gap in r²SCAN is typically 20 to 40% too narrow, by our tests, and can be under half the real one."], "on_the_method": {"known_error": "This sort of defect wasn't checked systematically, but donors' levels deeper than 0.1 eV were 0.3 eV from measured ones on average, and anion vacancies' 0.5 eV."}}, "run_times": {"this_property": ["Our DFT code, r²SCAN single point (8 atoms, 144 k-points): 4 s on 4 vCPUs (AMD EPYC).", "Our DFT code, HSE06 single point (8 atoms, 192 k-points): 21 s on 16 vCPUs (AMD EPYC).", "Our DFT code, r²SCAN single point with band energies (8 atoms, 225 k-points, bands at 4 k-points): 5 s on 4 vCPUs (AMD EPYC).", "Our DFT code, r²SCAN DFPT Γ-point phonons, permittivity and Born charges with their ground state (8 atoms, 225 k-points, 972-point k-mesh for the density and further k-points of its own for the field's response): 68 s on 16 vCPUs (AMD EPYC).", "pydefect, finite-size charge corrections, 14 runs: 2 to 3 s each on 4 vCPUs (AMD EPYC), summing to 34 s.", "Its runs, timed or not, include those on the perfect crystal, and the semilocal search for the defect's structures."]}}